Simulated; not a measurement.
{"formula": "Ca3Cu2Au4", "space_group": "C2/m", "property": "plasma frequency and Fermi velocity", "method": {"name": "r²SCAN", "program": "The DFT code and BoltzTraP2 26.3.1", "known_error": "In our tests on 28 metals, its plasma frequencies missed the measured ones by 13% in the median and were mostly too high, most of all in the magnets Fe and FeSn, at 1.7 and 2.6 times the measured."}, "notes": ["BoltzTraP2 interpolated the bands from 2341 irreducible k-points. The sums over the Fermi surface are at 300 K, without spin–orbit coupling. The plasma frequency is Drude's, unscreened. All electrons are taken to have one mean free path λ, which isn't calculated. Correlations that make electrons heavier are left out."], "structure": {"cell": {"a": 10.47, "b": 4.563, "c": 8.572, "beta": 111.32}, "sites": [["Ca", "2a", 0, 0, 0], ["Ca", "4i", 0.3581, 0, 0.3128], ["Cu", "4i", 0.3375, 0, 0.6633], ["Au", "4i", 0.0883, 0, 0.4069], ["Au", "4i", 0.2824, 0, 0.928]], "relaxed_in": "r²SCAN", "starting_structure": "a calculated one from the Alexandria database"}, "values": {"plasma_frequency_eV": 4.76, "rms_fermi_velocity_1e5_m_per_s": 7.43, "resistivity_times_mean_free_path_1e-16_ohm_m2": 16.8, "lowest_plasma_frequency_eV": 3.71, "highest_plasma_frequency_eV": 5.49, "resistivity_times_mean_free_path_along_best_axis_1e-16_ohm_m2": 13.0, "resistivity_times_mean_free_path_along_worst_axis_1e-16_ohm_m2": 26.3}, "ground_state": {"method": "r²SCAN", "program": "dft", "energy_above_hull_meV_per_atom": 45, "magnetic_order": "none"}, "notes_on_the_results": {"notes": ["The plasma frequency is 5.49 eV along b, 4.90 at 4° from [10−1] and 3.71 at 9° from [101], with a root mean square of 4.76. On their own k-mesh, these sums have 0.33 states per eV and atom at the Fermi level.", "The resistivity times λ is 13.0 × 10⁻¹⁶ Ω m² along b, 15.8 at 3° from [10−1] and 26.3 at 9° from [101], with a harmonic mean of 16.8."]}, "run_times": {"this_property": ["r²SCAN single point with band energies, 9 runs (9 atoms, 240 k-points): from 14 s (bands at 116 k-points) to 35 s (bands at 314 k-points) on 16 vCPUs (AMD EPYC), summing to 3.8 min.", "BoltzTraP2, band interpolation and Boltzmann transport, 4 runs (9 atoms, 5 bands): from 7 s (116 irreducible k-points) to 37 s (2,341 irreducible k-points) on 4 vCPUs (AMD EPYC), summing to 62 s.", "Together these used 64 vCPU-minutes."]}}